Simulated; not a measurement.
{"formula": "Cs2PtNpO6", "space_group": "I4/mmm", "property": "effective masses", "method": {"name": "r²SCAN without spin–orbit coupling or phonons, as the bare bands' conductivity masses, averaged over each edge's carriers at 300 K", "program": "The DFT code and BoltzTraP2 26.3.1"}, "notes": ["A carrier's mass is the harmonic mean over directions.", "The distance to the next band is the least at one k-point, among the states within 0.1 eV of the edge.", "The masses are averaged over magnetic domains.", "The moments are held in their order, which a real crystal may have lost at 300 K. Another order, even of nearly the same energy, can halve or double a heavy mass.", "Values are capped at 50 mₑ. A heavier mass is only rough, and the interpolation's noise can make it far too light.", "In reality an actinide's 5f bands are much changed by spin–orbit coupling and by correlation, which are left out, so the figures for any edge that is made of them are only a rough guide.", "The remaining notes are on the crystal's structure and ground state.", "A partly filled 5f shell has several states in r²SCAN, and a calculation can end in one that is up to 0.1 eV per atom above the lowest, with another gap and another ranking of the magnetic orders.", "The ground state's moments on neptunium are the spins alone, without the orbital moments that spin–orbit coupling brings. The real moments on neptunium, and their order, may be quite different, or they may vanish.", "r²SCAN puts the filled 5f levels of neptunium too high and the empty ones too low, so the real gap may be much wider than r²SCAN's, as it was by 1.5 to 2 eV in our tests of three dioxides.", "The ground state's two gaps alone don't show whether spin–orbit coupling has inverted the bands.", "The magnetic orders were compared without spin–orbit coupling, which is strong on Pt, and can change which is lowest.", "r²SCAN can choose the wrong magnetic order, or give one to a crystal that really has none."], "caution": "Some of these results are doubtful; see the notes after them.", "values": {"electron_mass_mₑ": 2.0, "electron_masses_by_direction_mₑ": {"in the ab plane": 1.4, "along c": 45}, "electron_density_of_states_mass_mₑ": 4.8, "effective_density_of_conduction_states_at_300_K_per_cm3": 2.6e+20, "distance_to_the_next_conduction_band_of_its_spin_eV": 0.19, "hole_mass_mₑ": "over 50", "hole_masses_by_direction_mₑ": {"in the ab plane": "over 50", "along c": "over 50"}, "hole_density_of_states_mass_mₑ": 28, "effective_density_of_valence_states_at_300_K_per_cm3": 3.7e+21, "distance_to_the_next_valence_band_of_its_spin_eV": 0.05}, "structure": {"cell": {"a": 5.83, "c": 11.048}, "sites": [["Cs", "4d", 0, 0.5, 0.25], ["Pt", "2a", 0, 0, 0], ["Np", "2b", 0, 0, 0.5], ["O", "4e", 0, 0, 0.3329], ["O", "8h", 0.2323, 0.2323, 0]], "relaxed_in": "r²SCAN", "starting_structure": "a calculated one from the Alexandria database"}, "ground_state": {"method": "r²SCAN", "program": "dft", "energy_above_hull_meV_per_atom": 79, "magnetic_order": "antiferromagnetic"}, "notes_on_the_results": {"notes": ["Holes: 260 mₑ in the ab plane and 360 along c, with a harmonic mean of 290. Their density-of-states mass, with all bands and valleys, is 27.8 mₑ. At the edge's own wavevector, the next band of its spin lies 0.08 eV lower. Among the states within 0.1 eV of the edge, that vertical distance falls to about 0.05 eV.", "HSE06 puts a band edge in another valley, so the masses may differ from these.", "The gap of these bands, 0.34 eV, is well under HSE06's, 1.56, but HSE06 can overstate the gaps of such compounds, so either may be the nearer.", "The real crystal may be a metal, without these band edges.", "The magnetic cell is twice as large as the crystal's primitive cell. That folds the bands, so the next band can be the same one, brought from another wavevector.", "The remaining notes are on the crystal's structure and ground state.", "A distortion to a lower symmetry strains the crystal by up to 1.1% and shifts atoms by up to 0.09 Å, which is averaged out in the structure that is given."], "on_the_method": {"known_error": "We have no test on magnets or on bands as narrow as its holes', whose masses depend strongly on the functional, and whose real carriers often hop as small polarons."}}, "run_times": {"this_property": ["r²SCAN single point with band energies, 5 runs (20 atoms, 128 k-points, spin-polarised): from 52 s (bands at 32 k-points) to 2.3 min (bands at 320 k-points) on 16 vCPUs (Intel Xeon), summing to 8.4 min.", "BoltzTraP2, band interpolation and Boltzmann transport (20 atoms, 10 bands, 455 irreducible k-points): 6 s on 4 vCPUs (AMD EPYC).", "Together these used 2.3 vCPU-hours."]}}